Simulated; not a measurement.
{"formula": "HoCrO3", "space_group": "Pnma", "property": "lattice thermal conductivity", "of": {"temperature_K": 300}, "method": {"name": "the phonons' Boltzmann equation with three-phonon, four-phonon and isotope scattering but none by spins, and wave-like tunnelling between branches, on forces from r²SCAN+U", "program": "Our DFT code, phono3py 4.13 and FourPhonon 1.3, with our own scripts for the force constants", "known_error": "In our test of r²SCAN near 300 K on 44 crystals that are bonded in three dimensions, it lay typically 13% above single crystals' measured values and 50% above polycrystals', and one in ten was off by a factor of 2. None of those was a metal or a magnet, or held hydrogen."}, "notes": ["The crystal is taken as perfectly ordered, and any mixing of its elements on one kind of site, as in a solid solution, would usually lower the conductivity, and greatly if their masses differ widely.", "The conductivity is a mean over directions, for the perfect lattice as it is at 0 K, whether or not that survives to this temperature.", "The force constants were fitted to the forces in 70 randomly displaced supercells, with Born charges found by perturbation theory in our DFT code with PBEsol+U, on the crystal as relaxed in that, with a U of 2.8 eV on Cr.", "The forces are those of the antiferromagnetic state that was calculated, at 0 K. Heat that the spins carry is left out, and so is their scattering of phonons. That scattering would lower the lattice's part, above all where the spins are disordered. In our test at 300 K, MnF₂, MnO and MnTe, and NiO and Fe₂O₃ with a U, came out at 0.7 to 1.4 times their measured conductivities, but Cr₂O₃ at 3.4 times.", "The strongest bonds set the cubic forces' share, which says little of a loosely held atom.", "The carriers' medians are weighted by the heat that each mode carries, and that of the free path needn't be the product of the other two. These medians follow whichever modes still carry the heat, so more scattering can raise them.", "Branches are counted from the lowest at each wavevector.", "The phonons' mesh has 315 wavevectors, and a listed mode's share of the heat is that of all its equivalent wavevectors together. The modes nearest Γ also stand for the longer waves that the mesh misses, so their shares, and those of the lowest frequencies, depend on the mesh.", "Tunnelling between branches is in the conductivity, and is left out of the shares of the heat and of the medians.", "The 4f levels of Ho, which scatter phonons and hold heat in a real crystal, are left out.", "The heat capacity and the diffusivity too are the vibrations' alone.", "Wavevectors q are in the reciprocal axes of the conventional cell.", "Our tests of these vibrations against measurement had no crystal with a partly filled 4f shell in the core.", "The remaining notes are on the crystal's structure and ground state.", "Ho is calculated as trivalent, with its 4f electrons held in the core, so their moment and levels are left out. Its PAW file is pslibrary's, regenerated with an added f projector that was set by agreement with VASP.", "In our tests on oxides, the gap in r²SCAN with a U missed measured ones by 0.5 eV on average, and was about as often too wide as too narrow.", "r²SCAN+U can choose the wrong magnetic order, or give one to a crystal that really has none."], "caution": "The crystal's structure or ground state is in some doubt; see the notes after the results.", "values": {"conductivity_W_per_m_K": 9.3, "conductivity_by_axis_W_per_m_K": {"a": 9.9, "b": 8.8, "c": 9.1}, "isotopically_pure_conductivity_W_per_m_K": 9.3, "conductivity_in_100_nm_grains_W_per_m_K": 5.0, "conductivity_by_axis_within_one_100_nm_grain_W_per_m_K": {"a": 5.3, "b": 5.0, "c": 4.9}, "frequency_below_which_heat_is_carried_in_100_nm_grains_cm-1": {"50%": 79, "90%": 300}, "percent_of_heat_by_the_lowest_three_branches_in_100_nm_grains": 61, "lattice_thermal_diffusivity_mm2_per_s": 3.2, "isochoric_heat_capacity_MJ_per_m3_K": 2.91, "heat_carriers": {"median_free_path_nm": 91, "median_speed_km_per_s": 3.1, "median_lifetime_ps": 26, "percent_of_heat_capacity_that_carries_half_the_heat": 0.44}, "frequency_below_which_heat_is_carried_cm-1": {"50%": 65, "90%": 245}, "percent_of_heat_by_frequency_cm-1": {"0 to 50": 30, "50 to 100": 51, "100 to 150": 5, "150 to 200": 1, "200 to 250": 4, "250 to 300": 4, "300 to 350": 2, "over 350": 3}, "percent_of_heat_by_branch": {"1": 25, "2": 22, "3": 31, "4": 2, "5": 1, "6": 1, "7 to 60": 18}, "modes_that_carry_the_most_heat": [{"branch": 3, "at": "q = (0, 0, 1/9)", "equivalent_wavevectors": 2, "frequency_cm-1": 45, "speed_km_per_s": 6.0, "lifetime_ps": 86, "percent_of_heat": 6.3}, {"branch": 3, "at": "q = (1/7, 0, 0)", "equivalent_wavevectors": 2, "frequency_cm-1": 56, "speed_km_per_s": 6.0, "lifetime_ps": 61, "percent_of_heat": 5.8}, {"branch": 3, "at": "q = (0, 1/5, 1/9)", "equivalent_wavevectors": 4, "frequency_cm-1": 69, "speed_km_per_s": 5.3, "lifetime_ps": 33, "percent_of_heat": 4.0}, {"branch": 3, "at": "q = (1/7, 1/5, 0)", "equivalent_wavevectors": 4, "frequency_cm-1": 79, "speed_km_per_s": 5.4, "lifetime_ps": 30, "percent_of_heat": 3.9}, {"branch": 3, "at": "q = (0, 1/5, 0)", "equivalent_wavevectors": 2, "frequency_cm-1": 56, "speed_km_per_s": 5.7, "lifetime_ps": 41, "percent_of_heat": 3.6}, {"branch": 3, "at": "q = (1/7, 0, 1/9)", "equivalent_wavevectors": 4, "frequency_cm-1": 73, "speed_km_per_s": 5.8, "lifetime_ps": 24, "percent_of_heat": 3.5}, {"branch": 1, "at": "q = (1/7, 0, 1/9)", "equivalent_wavevectors": 4, "frequency_cm-1": 36, "speed_km_per_s": 3.1, "lifetime_ps": 70, "percent_of_heat": 2.8}, {"branch": 3, "at": "q = (1/7, 1/5, 1/9)", "equivalent_wavevectors": 8, "frequency_cm-1": 88, "speed_km_per_s": 4.8, "lifetime_ps": 14, "percent_of_heat": 2.5}], "heat_capacity_weighted_anharmonic_linewidth_percent_of_frequency": 1.4, "cubic_forces_at_classical_thermal_displacements_percent_of_harmonic": 14, "four_phonon_percent_of_heat_carrying_phonons_scattering": 8, "tunnelling_percent_of_conductivity": 4}, "structure": {"cell": {"a": 5.524, "b": 7.515, "c": 5.211}, "sites": [["Ho", "4c", 0.0696, 0.25, 0.4807], ["Cr", "4a", 0, 0, 0], ["O", "4c", 0.462, 0.25, 0.6103], ["O", "8d", 0.1972, 0.556, 0.692]], "relaxed_in": "r²SCAN+U (U = 1 eV on Cr)", "starting_structure": "a calculated one from the Materials Project"}, "ground_state": {"method": "r²SCAN+U", "program": "our DFT code", "energy_above_hull_meV_per_atom": 0, "magnetic_order_without_4f_moments": "antiferromagnetic"}, "notes_on_the_results": {"notes": ["The conductivity would be 9% higher without four-phonon scattering, and unchanged in the relaxation-time approximation.", "Our own correction for the longest sound waves, which phono3py's mesh samples poorly, gives 19% of the conductivity.", "The grains' walls are taken to scatter every phonon. The conductivity in grains includes 0.33 W/(m K) of tunnelling, which was calculated again with the walls' scattering added to the modes' widths. The values by axis within one grain include tunnelling.", "Tunnelling isn't calculated again for the mean values without four-phonon scattering and with one isotope of each element, but is held at 0.33 W/(m K).", "By the fitted force constants, the lowest optical mode at Γ is 88 cm⁻¹, moving the atoms mostly along b, with 86% of its kinetic energy on Ho; and the lowest mode of the waves that double the cell, at q = (0, 1/2, 0), is 71 cm⁻¹, moving the atoms mostly along c, with 73% of its kinetic energy on Ho, 14% on O and 13% on Cr. A mode can be low because its atoms are heavy, so these shares needn't show which atom is held most loosely.", "A separate calculation of its harmonic spectrum, by frozen waves, found no imaginary mode at its own wavevectors.", "The remaining notes are on the crystal's structure and ground state.", "Learned potentials relaxed some other structures of this formula and put them higher, and DFT didn't calculate them, so one may still be lower."]}, "run_times": {"this_property": ["Drawing of randomly displaced supercells: 2 s on 4 vCPUs (AMD EPYC).", "Our DFT code, r²SCAN+U single point, 74 runs (spin-polarised): from 15 s (60 atoms, 6 k-points) to 56 s (100 atoms, 2×2×2 k-mesh) on 16 vCPUs, summing to 36 min.", "Our DFT code, PBEsol+U single point (20 atoms, 54 k-points, spin-polarised): 24 s on 4 vCPUs (AMD EPYC).", "Our DFT code, PBEsol+U single point (20 atoms, 200 k-points, spin-polarised): 25 s on 16 vCPUs (AMD EPYC).", "Our DFT code, PBEsol+U relaxation (20 atoms, 54 k-points, spin-polarised, 6 steps): 41 s on 16 vCPUs (AMD EPYC).", "Our DFT code, PBEsol+U single point with band energies, 2 runs (20 atoms, 200 k-points, spin-polarised): 24 s (bands at 101 k-points) and 27 s (bands at 56 k-points) on 16 vCPUs (AMD EPYC).", "Our DFT code, PBEsol+U DFPT permittivity and Born charges with their ground state (20 atoms, 72 k-points, 288-point k-mesh for the field's response in a reduced basis, spin-polarised): 4.4 min on 16 vCPUs (AMD EPYC).", "phono3py and FourPhonon, phonon Boltzmann transport with three-phonon scattering and randomly sampled four-phonon processes, after a fit of force constants to given forces (20 atoms, 315 three-phonon q-points): 3.9 min on 16 vCPUs (AMD EPYC).", "Together these used 12 vCPU-hours."]}}